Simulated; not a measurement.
{"formula": "PaPuBr6", "space_group": "C2/m", "property": "Bader charges", "method": {"name": "r²SCAN+rVV10, with Bader's analysis of the density", "program": "our DFT code", "known_error": "In our tests on over 100 crystals, our DFT code's and VASP's mean charges of an element differed by 0.01 e in the median, and by about 0.3 e at most, in perchlorates, where our DFT code's match a calculation with all the electrons."}, "notes": ["A Bader charge is not an oxidation state: in a salt it's usually smaller, and in an alloy it also counts how the atoms share the space.", "Our own script averages the atoms' charges, and gives any maximum of the density on a bond between two like atoms of a non-metal or metalloid to those atoms.", "Electrons between the atoms, as in an electride, count as an atom's unless the density has a maximum there.", "The values leave out spin–orbit coupling.", "The remaining notes are on the crystal's structure and ground state.", "Few compounds of Pa have been made, so a missing competing phase is likelier than usual.", "A partly filled 5f shell has several states in r²SCAN, and a calculation can end in one that is up to 0.1 eV per atom above the lowest, with another gap and another ranking of the magnetic orders.", "The ground state's moments on protactinium and plutonium are the spins alone, without the orbital moments that spin–orbit coupling brings. The real moments on protactinium and plutonium, and their order, may be quite different, or they may vanish.", "r²SCAN+rVV10 can give a metal moments that are too large, or that the real one lacks, and can choose the wrong order."], "caution": "The crystal's structure or ground state is in some doubt; see the notes after the results.", "structure": {"cell": {"a": 7.182, "b": 11.715, "c": 7.154, "beta": 107.12}, "sites": [["Pa", "2a", 0, 0, 0], ["Pu", "2d", 0, 0.5, 0.5], ["Br", "4i", 0.2538, 0, 0.7623], ["Br", "8j", 0.2379, 0.168, 0.2479]], "relaxed_in": "r²SCAN+rVV10", "starting_structure": "a calculated one from the Alexandria database"}, "values": {"mean_charges_e": {"Pa": 2.23, "Pu": 1.72, "Br": -0.66}, "mean_basin_volumes_Å3": {"Pa": 21.7, "Pu": 23.1, "Br": 39.9}}, "ground_state": {"method": "r²SCAN+rVV10", "program": "our DFT code", "energy_above_hull_meV_per_atom": 58, "magnetic_order": "ferromagnetic", "kind_of_order_is_decided_in_this_method": false}, "notes_on_the_results": {"notes": ["The remaining notes are on the crystal's structure and ground state.", "The magnetic order is undecided, since the lowest states are too close to rank with confidence.", "The magnetic order is in doubt, since the runs that ranked the orders may have filled the orbitals differently.", "r²SCAN puts the filled 5f levels of protactinium and plutonium too high and the empty ones too low, which can close a gap, and then makes its magnetic order unreliable. Such salts are usually insulators, so the real crystal may well have a gap."]}, "run_times": {"this_property": ["Our DFT code, r²SCAN+rVV10 single point with Bader charges (8 atoms, 288 k-points, spin-polarised): 6.6 min on 16 vCPUs (Intel Xeon)."]}}